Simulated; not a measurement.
{"material": "GaAs₀.₇₅P₀.₂₅/Ge₀.₉₆₈₇₅Sn₀.₀₃₁₂₅ on Ge(110)", "family": "junctions between semiconductors of different families", "design": {"substrate": "Ge", "face": "110", "first": "GaAs0.75P0.25", "second": "Ge0.96875Sn0.03125"}, "junction": "GaAs₀.₇₅P₀.₂₅/Ge₀.₉₆₈₇₅Sn₀.₀₃₁₂₅ on Ge(110)", "substrate": "Ge", "face": "110", "method": "VASP. Each layer is strained to the substrate's lattice and relaxed in r²SCAN+rVV10. Its band edges are HSE06's, plus the shift that spin–orbit coupling gives the valence edge in r²SCAN. A superlattice of the two, relaxed in r²SCAN, lines them up. An alloy's conduction edge is the centre of its lowest unfolded valley. Its valence edge comes from the centre of its cell's three top levels, split again by the standard three-band formula, with its parents' calculated splitting under this strain and the cell's own strength of spin–orbit coupling.", "check_against_measurements": {"summary": "Against 14 measured junctions between families, the barrier for holes missed by 0.38 eV on average and by up to 0.75. Ten have germanium or its tin alloy as one side, six of them from one laboratory, and all ten steps came out too large in size. Only two join a III–V to a II–VI, and both came out about 0.2 eV too small. The other two, with silicon and copper chloride, came out 0.6 eV too small, and silicon-rich layers were left out of these rules after that was seen. Ten were measured on (001), where the offset depends on the interface's make-up, and all were calculated on (110). Barriers for electrons missed by 0.34 on average, their changes were no better than predicting none, and the gaps weren't scored.", "properties": {"barrier for holes": {"bar": "missed, with values 0.38 eV off on average against a bar of 0.34, though its error in a change is 0.17 where predicting no change has 0.49", "least_change_taken_as_resolved": "0.65 eV"}}, "failed": {"barrier for electrons": "an error in a change of 0.34 eV, against a bar of 0.17 and 0.33 for predicting no change"}}, "limits": "The atoms are at rest and the interfaces abrupt. Each layer is taken as coherent and uniform, whether or not it could be grown so. This method's gaps are mostly too small, by up to about 0.3 eV in cubic III–V compounds, 0.5 in cubic II–VI ones and 0.9 in ZnO, so it can close a narrow gap that is really open. Real interfaces between families mix and dope each other, which is left out. Against the centre of the top levels in cells of 256 atoms, in r²SCAN without spin–orbit coupling, an alloy's valence edge was mostly within 0.04 eV, but up to 0.12 too low in alloys of very unlike anions, whose highest, partly localised level lay up to 0.18 above it. The small cell also mixes the valleys, so the conduction edge can lie 0.3 eV above the cell's lowest level, and is then uncertain by about 0.1.", "definition": "A barrier is the step in energy that a carrier meets in passing from the first layer into the second, as the mean of the superlattice's two interfaces. For electrons it is the second layer's conduction edge less the first's, and for holes the first layer's valence edge less the second's.", "barriers_eV": {"HSE06": {"electrons": -0.161, "holes": -0.698}, "HSE06 with spin–orbit coupling": {"electrons": -0.161, "holes": -0.732}}, "alignment_as_calculated": "of type I, with both carriers in the second layer, though its smaller barrier is near enough to zero for the method's error to change the type", "first_layer": {"material": "GaAs0.75P0.25", "cell": "one special quasirandom structure of 32 atoms", "unstrained_a_by_Vegards_law_A": 5.597, "mean_strain_in_plane_percent": 0.95, "strain_along_growth_axis_percent": -0.54, "mean_tensile_stress_in_plane_GPa": 1.6, "mean_bond_lengths_A": {"Ga–As": 2.451, "Ga–P": 2.386}, "band_gap_eV": {"HSE06": 1.536, "HSE06 with spin–orbit coupling": 1.472}, "HSE06_valleys_above_conduction_edge_eV": {"Γ": [0.0], "L": [0.19, 0.19, 0.34, 0.34], "Δ": [0.44, 0.45, 0.47], "X": [0.48, 0.48, 0.47]}, "splitting_of_top_two_valence_bands_from_its_parents_under_this_strain_eV": 0.075, "small_cells_own_highest_level_above_the_valence_edge_eV": 0.005, "structure_before_relaxing": {"cell_A": [[7.99, 0.0, 0.0], [0.0, 11.3, 0.0], [0.0, 0.0, 7.871]], "symbols": ["Ga", "As", "Ga", "As", "Ga", "As", "Ga", "As", "Ga", "As", "Ga", "As", "Ga", "P", "Ga", "As", "Ga", "As", "Ga", "As", "Ga", "P", "Ga", "P", "Ga", "As", "Ga", "As", "Ga", "P", "Ga", "As"], "positions_A": [[0.0, 0.0, 0.984], [0.0, 1.412, 2.952], [1.998, 2.825, 2.952], [1.998, 4.238, 0.984], [0.0, 0.0, 4.919], [0.0, 1.412, 6.887], [1.998, 2.825, 6.887], [1.998, 4.238, 4.919], [0.0, 5.65, 0.984], [0.0, 7.062, 2.952], [1.998, 8.475, 2.952], [1.998, 9.888, 0.984], [0.0, 5.65, 4.919], [0.0, 7.062, 6.887], [1.998, 8.475, 6.887], [1.998, 9.888, 4.919], [3.995, 0.0, 0.984], [3.995, 1.412, 2.952], [5.993, 2.825, 2.952], [5.993, 4.238, 0.984], [3.995, 0.0, 4.919], [3.995, 1.412, 6.887], [5.993, 2.825, 6.887], [5.993, 4.238, 4.919], [3.995, 5.65, 0.984], [3.995, 7.062, 2.952], [5.993, 8.475, 2.952], [5.993, 9.888, 0.984], [3.995, 5.65, 4.919], [3.995, 7.062, 6.887], [5.993, 8.475, 6.887], [5.993, 9.888, 4.919]]}, "structure_after_relaxing": {"cell_A": [[7.99, 0.0, 0.0], [0.0, 11.3, 0.0], [0.0, 0.0, 7.873]], "symbols": ["Ga", "As", "Ga", "As", "Ga", "As", "Ga", "As", "Ga", "As", "Ga", "As", "Ga", "P", "Ga", "As", "Ga", "As", "Ga", "As", "Ga", "P", "Ga", "P", "Ga", "As", "Ga", "As", "Ga", "P", "Ga", "As"], "positions_A": [[-0.007, -0.007, 0.974], [-0.008, 1.43, 2.96], [1.999, 2.843, 2.954], [2.005, 4.256, 0.961], [0.001, -0.018, 4.932], [-0.006, 1.434, 6.882], [2.046, 2.786, 6.885], [2.004, 4.258, 4.942], [-0.003, 5.671, 0.929], [-0.008, 7.055, 2.96], [2.005, 8.47, 2.959], [2.005, 9.88, 0.96], [-0.048, 5.631, 4.975], [-0.008, 7.054, 6.88], [1.998, 8.385, 6.879], [2.006, 9.881, 4.943], [4.002, 0.03, 0.931], [4.002, 1.43, 2.958], [5.99, 2.879, 3.0], [5.986, 4.254, 0.965], [3.995, 0.022, 4.972], [4.003, 1.43, 6.881], [5.948, 2.822, 6.848], [5.984, 4.253, 4.946], [3.998, 5.68, 0.938], [4.003, 7.055, 2.96], [5.985, 8.482, 2.952], [5.985, 9.882, 0.959], [4.041, 5.642, 4.967], [4.003, 7.054, 6.881], [5.992, 8.394, 6.888], [5.985, 9.882, 4.944]]}}, "second_layer": {"material": "Ge0.96875Sn0.03125", "cell": "one special quasirandom structure of 32 atoms", "unstrained_a_by_Vegards_law_A": 5.678, "mean_strain_in_plane_percent": -0.49, "strain_along_growth_axis_percent": 0.32, "mean_tensile_stress_in_plane_GPa": -0.9, "mean_bond_lengths_A": {"Ge–Ge": 2.446, "Ge–Sn": 2.568}, "band_gap_eV": {"HSE06": 0.677, "HSE06 with spin–orbit coupling": 0.579}, "HSE06_valleys_above_conduction_edge_eV": {"L": [0.09, 0.09, 0.0, 0.0], "Γ": [0.05], "Δ": [0.32, 0.32, 0.27], "X": [0.48, 0.48, 0.4]}, "splitting_of_top_two_valence_bands_from_its_parents_under_this_strain_eV": 0.041, "small_cells_own_highest_level_above_the_valence_edge_eV": -0.001, "structure_before_relaxing": {"cell_A": [[7.99, 0.0, 0.0], [0.0, 11.3, 0.0], [0.0, 0.0, 8.054]], "symbols": ["Ge", "Ge", "Ge", "Ge", "Ge", "Ge", "Ge", "Ge", "Ge", "Ge", "Ge", "Ge", "Ge", "Ge", "Ge", "Ge", "Ge", "Ge", "Ge", "Ge", "Ge", "Ge", "Ge", "Ge", "Ge", "Ge", "Ge", "Ge", "Ge", "Sn", "Ge", "Ge"], "positions_A": [[0.0, 0.0, 1.007], [0.0, 1.412, 3.02], [1.998, 2.825, 3.02], [1.998, 4.238, 1.007], [0.0, 0.0, 5.034], [0.0, 1.412, 7.047], [1.998, 2.825, 7.047], [1.998, 4.238, 5.034], [0.0, 5.65, 1.007], [0.0, 7.062, 3.02], [1.998, 8.475, 3.02], [1.998, 9.888, 1.007], [0.0, 5.65, 5.034], [0.0, 7.062, 7.047], [1.998, 8.475, 7.047], [1.998, 9.888, 5.034], [3.995, 0.0, 1.007], [3.995, 1.412, 3.02], [5.993, 2.825, 3.02], [5.993, 4.238, 1.007], [3.995, 0.0, 5.034], [3.995, 1.412, 7.047], [5.993, 2.825, 7.047], [5.993, 4.238, 5.034], [3.995, 5.65, 1.007], [3.995, 7.062, 3.02], [5.993, 8.475, 3.02], [5.993, 9.888, 1.007], [3.995, 5.65, 5.034], [3.995, 7.062, 7.047], [5.993, 8.475, 7.047], [5.993, 9.888, 5.034]]}, "structure_after_relaxing": {"cell_A": [[7.99, 0.0, 0.0], [0.0, 11.3, 0.0], [0.0, 0.0, 8.055]], "symbols": ["Ge", "Ge", "Ge", "Ge", "Ge", "Ge", "Ge", "Ge", "Ge", "Ge", "Ge", "Ge", "Ge", "Ge", "Ge", "Ge", "Ge", "Ge", "Ge", "Ge", "Ge", "Ge", "Ge", "Ge", "Ge", "Ge", "Ge", "Ge", "Ge", "Sn", "Ge", "Ge"], "positions_A": [[0.0, 0.027, 1.023], [-0.0, 1.409, 3.021], [1.981, 2.804, 3.021], [1.981, 4.211, 1.023], [-0.0, 0.027, 5.018], [0.0, 1.411, 7.048], [1.998, 2.827, 7.048], [1.981, 4.211, 5.018], [-0.0, 5.656, 1.007], [0.0, 7.059, 3.021], [1.996, 8.475, 3.021], [1.982, 9.908, 1.022], [-0.0, 5.656, 5.034], [-0.0, 7.069, 7.048], [1.914, 8.555, 7.048], [1.982, 9.908, 5.019], [3.995, 0.004, 1.007], [3.995, 1.409, 3.021], [6.01, 2.804, 3.021], [6.009, 4.211, 1.023], [3.995, 0.004, 5.034], [3.995, 1.41, 7.048], [5.993, 2.827, 7.048], [6.009, 4.211, 5.018], [3.995, 5.575, 1.093], [3.995, 7.052, 3.021], [5.994, 8.475, 3.021], [6.009, 9.908, 1.022], [3.995, 5.575, 4.948], [3.995, 7.057, 7.048], [6.077, 8.555, 7.048], [6.009, 9.908, 5.019]]}}, "superlattice_before_relaxing": {"cell_A": [[7.99, 0.0, 0.0], [0.0, 11.3, 0.0], [0.0, 0.0, 31.856]], "symbols": ["Ga", "As", "Ga", "As", "Ga", "As", "Ga", "As", "Ga", "As", "Ga", "As", "Ga", "P", "Ga", "As", "Ga", "As", "Ga", "As", "Ga", "P", "Ga", "P", "Ga", "As", "Ga", "As", "Ga", "P", "Ga", "As", "Ga", "As", "Ga", "As", "Ga", "As", "Ga", "As", "Ga", "As", "Ga", "As", "Ga", "P", "Ga", "As", "Ga", "As", "Ga", "As", "Ga", "P", "Ga", "P", "Ga", "As", "Ga", "As", "Ga", "P", "Ga", "As", "Ge", "Ge", "Ge", "Ge", "Ge", "Ge", "Ge", "Ge", "Ge", "Ge", "Ge", "Ge", "Ge", "Ge", "Ge", "Ge", "Ge", "Ge", "Ge", "Ge", "Ge", "Ge", "Ge", "Ge", "Ge", "Ge", "Ge", "Ge", "Ge", "Sn", "Ge", "Ge", "Ge", "Ge", "Ge", "Ge", "Ge", "Ge", "Ge", "Ge", "Ge", "Ge", "Ge", "Ge", "Ge", "Ge", "Ge", "Ge", "Ge", "Ge", "Ge", "Ge", "Ge", "Ge", "Ge", "Ge", "Ge", "Ge", "Ge", "Ge", "Ge", "Sn", "Ge", "Ge"], "positions_A": [[7.984, 11.293, 0.974], [7.983, 1.43, 2.96], [1.999, 2.843, 2.954], [2.005, 4.256, 0.961], [0.001, 11.282, 4.932], [7.985, 1.434, 6.882], [2.046, 2.786, 6.885], [2.004, 4.258, 4.942], [7.988, 5.671, 0.929], [7.982, 7.055, 2.96], [2.005, 8.47, 2.959], [2.005, 9.88, 0.96], [7.943, 5.631, 4.975], [7.982, 7.054, 6.88], [1.998, 8.385, 6.879], [2.006, 9.881, 4.943], [4.002, 0.03, 0.931], [4.002, 1.43, 2.958], [5.99, 2.879, 3.0], [5.986, 4.254, 0.965], [3.995, 0.022, 4.972], [4.003, 1.43, 6.881], [5.948, 2.822, 6.848], [5.984, 4.253, 4.946], [3.998, 5.68, 0.938], [4.003, 7.055, 2.96], [5.985, 8.482, 2.952], [5.985, 9.882, 0.959], [4.041, 5.642, 4.967], [4.003, 7.054, 6.881], [5.992, 8.394, 6.888], [5.985, 9.882, 4.944], [7.984, 11.293, 8.847], [7.983, 1.43, 10.833], [1.999, 2.843, 10.827], [2.005, 4.256, 8.834], [0.001, 11.282, 12.804], [7.985, 1.434, 14.755], [2.046, 2.786, 14.758], [2.004, 4.258, 12.815], [7.988, 5.671, 8.802], [7.982, 7.055, 10.833], [2.005, 8.47, 10.832], [2.005, 9.88, 8.833], [7.943, 5.631, 12.847], [7.982, 7.054, 14.752], [1.998, 8.385, 14.752], [2.006, 9.881, 12.816], [4.002, 0.03, 8.804], [4.002, 1.43, 10.831], [5.99, 2.879, 10.873], [5.986, 4.254, 8.838], [3.995, 0.022, 12.845], [4.003, 1.43, 14.754], [5.948, 2.822, 14.72], [5.984, 4.253, 12.819], [3.998, 5.68, 8.811], [4.003, 7.055, 10.833], [5.985, 8.482, 10.824], [5.985, 9.882, 8.832], [4.041, 5.642, 12.84], [4.003, 7.054, 14.754], [5.992, 8.394, 14.761], [5.985, 9.882, 12.817], [0.0, 0.027, 16.769], [0.0, 1.409, 18.766], [1.981, 2.804, 18.766], [1.981, 4.211, 16.769], [0.0, 0.027, 20.764], [0.0, 1.411, 22.794], [1.998, 2.827, 22.794], [1.981, 4.211, 20.764], [0.0, 5.656, 16.753], [0.0, 7.059, 18.766], [1.996, 8.475, 18.766], [1.982, 9.908, 16.768], [0.0, 5.656, 20.78], [0.0, 7.069, 22.794], [1.914, 8.555, 22.794], [1.982, 9.908, 20.765], [3.995, 0.004, 16.753], [3.995, 1.409, 18.766], [6.01, 2.804, 18.766], [6.009, 4.211, 16.769], [3.995, 0.004, 20.78], [3.995, 1.41, 22.794], [5.993, 2.827, 22.794], [6.009, 4.211, 20.764], [3.995, 5.575, 16.839], [3.995, 7.052, 18.766], [5.994, 8.475, 18.766], [6.009, 9.908, 16.768], [3.995, 5.575, 20.694], [3.995, 7.057, 22.794], [6.077, 8.555, 22.794], [6.009, 9.908, 20.765], [0.0, 0.027, 24.824], [0.0, 1.409, 26.822], [1.981, 2.804, 26.822], [1.981, 4.211, 24.824], [0.0, 0.027, 28.819], [0.0, 1.411, 30.849], [1.998, 2.827, 30.849], [1.981, 4.211, 28.819], [0.0, 5.656, 24.808], [0.0, 7.059, 26.822], [1.996, 8.475, 26.822], [1.982, 9.908, 24.823], [0.0, 5.656, 28.835], [0.0, 7.069, 30.849], [1.914, 8.555, 30.849], [1.982, 9.908, 28.82], [3.995, 0.004, 24.808], [3.995, 1.409, 26.822], [6.01, 2.804, 26.822], [6.009, 4.211, 24.824], [3.995, 0.004, 28.836], [3.995, 1.41, 30.849], [5.993, 2.827, 30.849], [6.009, 4.211, 28.819], [3.995, 5.575, 24.894], [3.995, 7.052, 26.822], [5.994, 8.475, 26.822], [6.009, 9.908, 24.823], [3.995, 5.575, 28.749], [3.995, 7.057, 30.849], [6.077, 8.555, 30.849], [6.009, 9.908, 28.82]]}, "superlattice_after_relaxing": {"cell_A": [[7.99, 0.0, 0.0], [0.0, 11.3, 0.0], [0.0, 0.0, 31.856]], "symbols": ["Ga", "As", "Ga", "As", "Ga", "As", "Ga", "As", "Ga", "As", "Ga", "As", "Ga", "P", "Ga", "As", "Ga", "As", "Ga", "As", "Ga", "P", "Ga", "P", "Ga", "As", "Ga", "As", "Ga", "P", "Ga", "As", "Ga", "As", "Ga", "As", "Ga", "As", "Ga", "As", "Ga", "As", "Ga", "As", "Ga", "P", "Ga", "As", "Ga", "As", "Ga", "As", "Ga", "P", "Ga", "P", "Ga", "As", "Ga", "As", "Ga", "P", "Ga", "As", "Ge", "Ge", "Ge", "Ge", "Ge", "Ge", "Ge", "Ge", "Ge", "Ge", "Ge", "Ge", "Ge", "Ge", "Ge", "Ge", "Ge", "Ge", "Ge", "Ge", "Ge", "Ge", "Ge", "Ge", "Ge", "Ge", "Ge", "Ge", "Ge", "Sn", "Ge", "Ge", "Ge", "Ge", "Ge", "Ge", "Ge", "Ge", "Ge", "Ge", "Ge", "Ge", "Ge", "Ge", "Ge", "Ge", "Ge", "Ge", "Ge", "Ge", "Ge", "Ge", "Ge", "Ge", "Ge", "Ge", "Ge", "Ge", "Ge", "Ge", "Ge", "Sn", "Ge", "Ge"], "positions_A": [[7.988, 11.333, 0.968], [7.979, 1.343, 3.027], [1.99, 2.733, 2.992], [1.974, 4.166, 1.004], [-0.001, 11.18, 4.973], [7.983, 1.347, 6.912], [2.043, 2.703, 6.901], [2.007, 4.183, 4.96], [7.989, 5.638, 0.949], [7.981, 6.966, 3.006], [1.999, 8.373, 2.967], [1.98, 9.886, 1.018], [7.943, 5.552, 5.019], [7.982, 6.973, 6.92], [1.998, 8.303, 6.903], [2.01, 9.789, 4.958], [3.998, 0.002, 0.956], [4.005, 1.347, 3.013], [6.0, 2.778, 3.05], [6.016, 4.168, 1.024], [3.996, -0.066, 5.012], [4.002, 1.345, 6.916], [5.947, 2.738, 6.873], [5.982, 4.178, 4.978], [3.995, 5.539, 1.064], [4.004, 6.966, 3.033], [5.991, 8.389, 2.951], [6.011, 9.887, 1.0], [4.041, 5.57, 5.036], [4.002, 6.975, 6.939], [5.992, 8.313, 6.911], [5.98, 9.788, 4.955], [7.985, 11.212, 8.88], [7.982, 1.347, 10.867], [1.998, 2.757, 10.846], [2.004, 4.17, 8.854], [-0.001, 11.193, 12.836], [7.983, 1.384, 14.769], [2.051, 2.748, 14.819], [2.004, 4.166, 12.831], [7.988, 5.587, 8.839], [7.983, 6.974, 10.868], [2.003, 8.39, 10.852], [2.005, 9.799, 8.853], [7.943, 5.539, 12.874], [7.982, 6.991, 14.769], [2.0, 8.338, 14.806], [2.005, 9.795, 12.836], [4.001, -0.052, 8.839], [4.003, 1.347, 10.865], [5.991, 2.793, 10.883], [5.986, 4.172, 8.858], [3.996, -0.07, 12.873], [4.004, 1.368, 14.772], [5.94, 2.793, 14.767], [5.985, 4.162, 12.822], [3.996, 5.596, 8.856], [4.002, 6.978, 10.868], [5.987, 8.4, 10.845], [5.986, 9.802, 8.853], [4.041, 5.547, 12.857], [4.004, 6.993, 14.747], [5.991, 8.351, 14.821], [5.986, 9.794, 12.839], [-0.003, -0.021, 16.768], [0.002, 1.487, 18.697], [1.987, 2.905, 18.736], [2.012, 4.274, 16.716], [-0.0, 0.132, 20.726], [-0.0, 1.504, 22.762], [1.999, 2.916, 22.781], [1.977, 4.284, 20.746], [-0.0, 5.682, 16.739], [0.002, 7.15, 18.725], [1.999, 8.573, 18.771], [2.009, 9.88, 16.707], [0.001, 5.737, 20.736], [-0.0, 7.154, 22.753], [1.914, 8.641, 22.776], [1.976, 10.004, 20.758], [3.999, 0.031, 16.734], [3.994, 1.496, 18.721], [6.004, 2.901, 18.722], [5.979, 4.277, 16.702], [3.995, 0.092, 20.742], [3.996, 1.498, 22.759], [5.992, 2.917, 22.777], [6.014, 4.284, 20.736], [3.996, 5.713, 16.724], [3.994, 7.154, 18.701], [5.991, 8.568, 18.778], [5.982, 9.881, 16.722], [3.995, 5.642, 20.613], [3.996, 7.136, 22.721], [6.076, 8.641, 22.777], [6.014, 10.003, 20.76], [-0.0, 0.112, 24.784], [-0.0, 1.499, 26.778], [1.981, 2.897, 26.802], [1.983, 4.304, 24.805], [-0.001, 0.124, 28.777], [0.002, 1.446, 30.837], [1.998, 2.859, 30.779], [1.982, 4.314, 28.796], [0.0, 5.746, 24.771], [-0.0, 7.148, 26.784], [1.996, 8.563, 26.805], [1.983, 9.993, 24.805], [0.001, 5.76, 28.803], [0.002, 7.113, 30.851], [1.919, 8.595, 30.795], [1.98, 10.005, 28.8], [3.996, 0.092, 24.773], [3.995, 1.499, 26.784], [6.009, 2.898, 26.807], [6.007, 4.304, 24.805], [3.996, 0.099, 28.797], [3.993, 1.444, 30.842], [5.993, 2.855, 30.795], [6.009, 4.314, 28.807], [3.995, 5.673, 24.843], [3.996, 7.143, 26.78], [5.995, 8.563, 26.803], [6.007, 9.993, 24.805], [3.995, 5.681, 28.719], [3.993, 7.084, 30.877], [6.072, 8.589, 30.786], [6.01, 10.004, 28.797]]}, "run_times": ["r²SCAN+rVV10 relaxation of a strained layer in VASP, 2 runs (32 atoms): 1,186 to 2,296 s each on 16 vCPUs (AMD EPYC).", "r²SCAN and HSE06 levels of a strained layer in VASP, 2 runs (32 atoms): 1,973 to 4,243 s each on 16 vCPUs (AMD EPYC).", "r²SCAN levels of a strained layer, without and with spin–orbit coupling, in VASP, 2 runs (32 atoms): 491 to 1,280 s each on 16 vCPUs (AMD EPYC).", "r²SCAN relaxation of the superlattice in VASP (128 atoms): 2,113 s on 60 vCPUs (AMD EPYC)."]}